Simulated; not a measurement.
{"formula": "C26H22CuN8O12", "space_group": "P-1", "property": "orbital make-up of the electronic states", "method": {"name": "r²SCAN+rVV10, with Löwdin's projections of the states", "program": "our DFT code", "known_error": "In our tests on 61 crystals, our DFT code and VASP agreed within 0.05 eV on a centre and 1 point on a share nine times in ten, but another choice of orbitals often changes a share by 10 to 60% of itself, and typically moves a centre by 0.1 eV, or by 0.3 for an early metal's d and 0.7 for a metal's p."}, "notes": ["Our DFT code projects the states on free atoms' orbitals, made orthogonal by Löwdin's method, and our own script averages over energy, so counts and shares are approximate.", "A shell's centre is the mean energy of the middle 80% of its filled states, over all its element's atoms, and its marks are the means around their 10% and 90% points. Its count includes its share of the bonds, so a formally empty shell has one too.", "Energies are from the valence-band top, and states are counted down to −12 eV. A shell may have gaps between its marks, so its centre is a mean and needn't be a level. Weight in a distant band can pull a mark far out, and the centre too.", "The shares of the highest filled and the lowest empty state are means over any states that are degenerate with them. Those within 0.3 eV can differ, since a flatter band nearby can outweigh that state.", "The rest of the states lies in shells that aren't named, such as most elements' outer s, or in no orbital, as between the atoms. Most metals' empty p shells aren't projected on, so their neighbours' counts and shares take in part of that weight.", "The remaining notes are on the crystal's structure and ground state.", "Without a U, the gap in r²SCAN+rVV10 of a compound with moments on an open d shell can be several times too narrow.", "r²SCAN+rVV10 can choose the wrong magnetic order, or give one to a crystal that really has none."], "caution": "Some of these results are doubtful; see the notes after them.", "values": {"filled_shells": {"Cu 3d": {"electrons_per_atom": 9.3, "centre_eV": -2.13, "lower_mark_eV": -4.7, "upper_mark_eV": -0.6}, "C 2p": {"electrons_per_atom": 2.5, "centre_eV": -5.9, "lower_mark_eV": -10.0, "upper_mark_eV": -1.2}, "O 2p": {"electrons_per_atom": 4.7, "centre_eV": -4.71, "lower_mark_eV": -8.9, "upper_mark_eV": -1.3}, "N 2p": {"electrons_per_atom": 3.7, "centre_eV": -5.95, "lower_mark_eV": -10.9, "upper_mark_eV": -2.2}, "H 1s": {"electrons_per_atom": 0.6, "centre_eV": -7.26, "lower_mark_eV": -11.0, "upper_mark_eV": -4.3}}, "shares_within_0.3_eV_of_the_valence_band_top_percent": {"O 2p": 45, "C 2p": 19, "N 2p": 14, "Cu 3d": 12, "H 1s": 1, "the rest": 8}, "shares_within_0.3_eV_of_the_conduction_band_bottom_percent": {"Cu 3d": 59, "N 2p": 24, "C 2p": 2, "H 1s": 1, "the rest": 14}, "shares_of_the_highest_filled_state_percent": {"N 2p": 33, "Cu 3d": 28, "O 2p": 16, "C 2p": 8, "H 1s": 1, "the rest": 14}, "shares_of_the_lowest_empty_state_percent": {"Cu 3d": 59, "N 2p": 24, "C 2p": 2, "H 1s": 1, "the rest": 14}, "other_spins_edge_below_the_valence_band_top_eV": 0.14, "other_spins_edge_above_the_conduction_band_bottom_eV": 1.13, "top_and_bottom_have_opposite_spins": true}, "structure": {"cell": {"a": 7.474, "b": 8.799, "c": 11.566, "alpha": 69.51, "beta": 70.78, "gamma": 74.42}, "sites": [["Cu", "1a", 0, 0, 0], ["C", "2i", 0.0372, 0.651, 0.8208], ["C", "2i", 0.0787, 0.6955, 0.9099], ["C", "2i", 0.0651, 0.2641, 0.6922], ["C", "2i", 0.0762, 0.7927, 0.3443], ["C", "2i", 0.0811, 0.0861, 0.1967], ["C", "2i", 0.1954, 0.9185, 0.2385], ["C", "2i", 0.3135, 0.862, 0.124], ["C", "2i", 0.3682, 0.4131, 0.3015], ["C", "2i", 0.3999, 0.2384, 0.3806], ["C", "2i", 0.4149, 0.8196, 0.9375], ["C", "2i", 0.4516, 0.73, 0.583], ["C", "2i", 0.4408, 0.2543, 0.0027], ["C", "2i", 0.4814, 0.5578, 0.6516], ["O", "2i", 0.113, 0.204, 0.7923], ["O", "2i", 0.1385, 0.3872, 0.5987], ["O", "2i", 0.2634, 0.492, 0.2316], ["O", "2i", 0.3179, 0.1196, 0.4041], ["O", "2i", 0.3331, 0.815, 0.5129], ["O", "2i", 0.416, 0.4356, 0.6633], ["N", "2i", -0.0048, 0.1403, 0.1026], ["N", "2i", 0.062, 0.2092, 0.2459], ["N", "2i", 0.2622, 0.8913, 0.0178], ["N", "2i", 0.4936, 0.7766, 0.1135], ["H", "2i", -0.0057, 0.8457, 0.4231], ["H", "2i", 0.0642, 0.5349, 0.8012], ["H", "2i", 0.1299, 0.1997, 0.3124], ["H", "2i", 0.1545, 0.623, 0.9817], ["H", "2i", 0.1723, 0.6841, 0.385], ["H", "2i", 0.2411, 0.4153, 0.6223], ["H", "2i", 0.2971, 0.933, 0.282], ["H", "2i", 0.301, 0.3252, 0.0317], ["H", "2i", 0.3452, 0.9358, 0.4763], ["H", "2i", 0.4099, 0.827, 0.8437], ["H", "2i", 0.4416, 0.2739, 0.8129]], "relaxed_in": "r²SCAN+rVV10", "starting_structure": "a measured one from the Crystallography Open Database"}, "ground_state": {"method": "r²SCAN+rVV10", "program": "our DFT code", "energy_above_hull_meV_per_atom": 236, "magnetic_order": "ferromagnetic", "kind_of_order_is_decided_in_this_method": false}, "notes_on_the_results": {"notes": ["What a shell has below the lowest energy that is counted, as in the 2s bands of N, O and F, is left out, so its count can be short. That limit may run through a band here, so the marks and centres of C 2p, N 2p and H 1s may depend on it.", "The remaining notes are on the crystal's structure and ground state.", "Its volume ends 6% smaller than in the measured structure from which it began. The calculation leaves out thermal and zero-point expansion.", "The magnetic order is undecided, since the lowest states are too close to rank with confidence. The spins lie 7.5 Å or more apart and hardly couple, so they would be paramagnetic at all but the lowest temperatures."]}, "run_times": {"this_property": ["Our DFT code, r²SCAN+rVV10 single point with density of states (69 atoms, 36 k-points, 378-point k-mesh for the density of states, spin-polarised): 7.8 min on 16 vCPUs (AMD EPYC)."]}}